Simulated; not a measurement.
{"formula": "MnHfF6", "space_group": "R-3", "property": "relaxed structure and formation energy", "method": {"name": "r²SCAN+U (U = 1.7 eV on Mn)", "program": "dft", "known_error": "On oxides and halides with a U in our tests, it missed measured formation enthalpies by 0.03 eV per atom and volumes by 1% on average. Its competing phases and elements may have used one too. Put on one zero, their energies agreed within 0.13 meV per atom in nine of ten, but about one magnetic run in fifty ended in another state."}, "notes": ["A learned potential took the relaxation's first steps, and DFT finished it. No distortion of lower symmetry was looked for, except any that an order of spins or orbitals brings, so the crystal may be unstable against one.", "The values with spin–orbit coupling rest on a further run, with no atom moved and the spins started along c. All the others leave it out.", "The hull is built from a list of measured and predicted phases of these elements, in the same method. Most of those were relaxed by a learned potential and then loosely by DFT, which in a few left the potential's cell as it was.", "The energies of the metals with a U, and of O₂, F₂ and Cl₂, each have a shift that is fitted to measured formation enthalpies.", "In our tests on fluorides of Cr and Co, the method favoured the metal's higher valence by about 0.2 eV per metal atom, which bears on the energy above the hull.", "The formation energy is relative to Mn's fitted energy, hcp Hf and F₂'s fitted energy.", "Its gap is called direct or indirect in the zone of the magnetic cell, which is twice as large as the crystal's primitive cell and folds its bands.", "In our tests on five chlorides and bromides, the gap in r²SCAN with a U was up to 1.5 eV too narrow. We have tested no fluoride, whose gap may be several eV too narrow.", "r²SCAN+U can choose the wrong magnetic order, or give one to a crystal that really has none."], "values": {"formation_energy_eV_per_atom": -3.667, "energy_above_hull_meV_per_atom": 0, "band_gap_eV": 5.16, "gap_is_direct": false, "least_direct_gap_eV": 5.23, "density_g_per_cm3": 4.45, "volume_Å3_per_atom": 16.19, "magnetic_order": "antiferromagnetic", "kind_of_order_is_decided_in_this_method": true, "net_moment_μB_per_formula_unit": 0.0, "formation_energy_with_spin_orbit_eV_per_atom": -3.665, "band_gap_with_spin_orbit_eV": 5.16, "dimensions_of_bonding": 3, "is_polar": false, "nearest_neighbours_Å": {"Hf–F": 2.0, "Mn–F": 2.11}, "neighbours": {"Mn": "6 F at 2.11 Å [MnF₆ octahedron]", "Hf": "6 F at 2.00 Å [HfF₆ octahedron]", "F": "1 Hf at 2.00 Å and 1 Mn at 2.11 Å (Hf–F–Mn 155°)"}, "lowest_mixture_of_other_formulas": [{"formula": "HfF4", "space_group": "P4_2/m", "share_of_atoms": 0.625, "formation_energy_eV_per_atom": -4.093, "structure_is_by_analogy": true}, {"formula": "MnF2", "space_group": "P4_2/mnm", "share_of_atoms": 0.375, "formation_energy_eV_per_atom": -2.953, "structure_is_from": "the Materials Project"}], "energy_above_that_mixture_meV_per_atom": -2}, "measured": ["Measured on MnHfF6 (Fm-3m): density 4.25 g/cm³ (X-ray density, X-ray powder diffraction)."], "structure": {"cell": {"a": 5.602, "c": 14.299}, "sites": [["Mn", "3a", 0, 0, 0], ["Hf", "3b", 0, 0, 0.5], ["F", "18f", 0.0091, 0.4255, 0.2476]], "relaxed_in": "r²SCAN+U (U = 1.7 eV on Mn)", "before_relaxation": {"source": "a guess, made by putting other elements into a structure that a learned potential had relaxed, and scaling its cell", "space_group": "R-3", "cell": {"a": 5.674, "c": 13.975}, "sites": [["Mn", "3a", 0, 0, 0], ["Hf", "3b", 0, 0, 0.5], ["F", "18f", 0.0198, 0.48, 0.2452]]}}, "notes_on_the_results": {"notes": ["The lowest orders that were compared lie within 1 meV per magnetic atom of each other, so in this method the crystal would order only below about 10 K, if at all, unless other pairs of spins couple more strongly.", "Through its 6 F, Mn shares corners with 6 Hf. Through its 6 F, Hf shares corners with 6 Mn.", "The HfF₄ in the mixture lies 6 meV per atom below a measured form, which is in space group C2/c (COD 1539700).", "Another structure of this formula, one from the Materials Project in space group Fm-3m, lies 1 meV per atom above the crystal, which counts as a tie, and its volume is about 7% larger.", "Occupations of the d shells' natural orbitals, out of 1 for each spin, with U = 1.7 eV on Mn: Mn, majority 1.00 × 3, 0.99 × 2 and minority 0.06 × 2, 0.02 × 3."]}, "run_times": {"relaxation_and_ground_state": ["The learned potential PET-OMat, first guess at the structure, which DFT may not use (8 atoms): 9 s on 4 vCPUs (AMD EPYC).", "r²SCAN+U single point, 7 runs (spin-polarised): from 6 s (8 atoms, 4×4×4 k-mesh) to 20 s (8 atoms, 392 k-points) on 4 vCPUs (AMD EPYC), summing to 98 s.", "r²SCAN+U single point (16 atoms, 196 k-points, spin-polarised): 14 s on 16 vCPUs (AMD EPYC).", "r²SCAN+U relaxation (8 atoms, 4×4×4 k-mesh, spin-polarised, 9 steps): 19 s on 4 vCPUs (AMD EPYC).", "r²SCAN+U single point with band energies, 2 runs (16 atoms, 196 k-points, spin-polarised): 18 s (bands at 63 k-points) and 20 s (bands at 41 k-points) on 16 vCPUs (AMD EPYC).", "r²SCAN+U single point with band energies (16 atoms, 32 k-points, bands at 9 k-points, spin-polarised): 12 s on 4 vCPUs (AMD EPYC).", "r²SCAN+U+SOC single point with band energies (16 atoms, 32 k-points, bands at 9 k-points): 46 s on 16 vCPUs (AMD EPYC).", "Together these used 35 vCPU-minutes."]}}